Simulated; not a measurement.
{"formula": "Y6RhO12", "space_group": "R-3", "property": "magnetic ordering temperature, exchange couplings and magnons", "method": {"name": "r²SCAN fit to collinear orders' energies, with a classical Monte Carlo", "program": "The DFT code and UppASD 6.0.2", "known_error": "On insulators in our tests, it came within a quarter of the measured ordering temperature for 8 of 17, and was mostly too high."}, "notes": ["These values belong to the calculated collinear order, which may well not be the real one, and another order would have others.", "The couplings are from the energies of collinear orders, with the relaxed crystal held. 6 runs were made, in cells of up to 38 atoms. The k-meshes have 40 to 50 points.", "They are fitted to E = −Σ J e·e over pairs of unit vectors, so a positive J favours parallel spins. There are 3 couplings, out to 9.3 Å, which take in those of longer bonds. They have as many terms as there are energies, so nothing tests the fit.", "The model leaves out anisotropy, which can hold a collinear order against a small gain.", "The Curie–Weiss temperature is much rougher than an ordering temperature, and can have the wrong sign where couplings compete.", "A coupling's neighbours are the number of such pairs that an atom of its first site has, on average.", "With the same couplings, quantum spins S would have mean-field and Curie–Weiss temperatures (S + 1)/S times as large as these classical ones.", "The remaining notes are on the crystal's structure and ground state.", "r²SCAN can choose the wrong magnetic order, or give one to a crystal that really has none."], "caution": "Some of these results are doubtful; see the notes after them.", "values": {"neel_temperature_K": null, "mean_field_temperature_K": null, "curie_weiss_temperature_K": 3.4, "model_keeps_the_order": false, "magnon_bandwidth_meV": null, "mean_spins_with_what_they_induce_μB": {"Rh": 3.0}, "chief_couplings": [{"pair": "Rh–Rh", "distance_Å": 6.42, "neighbours": 6, "spins": "33% opposed", "J_meV": 0.74}, {"pair": "Rh–Rh", "distance_Å": 8.38, "neighbours": 6, "spins": "67% opposed", "J_meV": -0.41}, {"pair": "Rh–Rh", "distance_Å": 9.33, "neighbours": 2, "spins": "opposed", "J_meV": -0.56}]}, "structure": {"cell": {"a": 9.731, "c": 9.332}, "sites": [["Y", "18f", 0.0438, 0.2559, 0.6445], ["Rh", "3a", 0, 0, 0], ["O", "18f", 0.0331, 0.2243, 0.4013], ["O", "18f", 0.0426, 0.1868, 0.8892]], "relaxed_in": "r²SCAN", "starting_structure": "a calculated one from the Alexandria database"}, "ground_state": {"method": "r²SCAN", "program": "dft", "energy_above_hull_meV_per_atom": 30, "magnetic_order": "antiferromagnetic"}, "notes_on_the_results": {"notes": ["All of one atom's couplings add up to: Rh +3.41 meV. In such a sum each counts as positive where it favours this order. In the model, parallel spins lie 1.3 meV per spin above this order, with the structure held.", "Cooled in UppASD, the model ends in a spiral or canted state, 0.57 meV per spin below this order. That gain is 25.2% of the cooled state's energy. In that state the Rh–Rh pairs at 6.42 Å that are opposed in this order have a mean cosine of +0.50, and the Rh–Rh pairs at 6.42 Å that are parallel in this order have a mean cosine of +0.50.", "In a classical Monte Carlo (UppASD) the cooled state orders at 11 K, against 18 K in mean field. Since that state isn't the collinear order that was calculated, neither of its temperatures is given as a value. The order's stiffness depends on distant couplings, which stand in for all longer ones, so the Monte Carlo's figure is rough.", "The remaining notes are on the crystal's structure and ground state.", "Without a U, the gap in r²SCAN of a compound with moments on an open d shell can be several times too narrow.", "The ground state leaves out spin–orbit coupling, which is strong on Rh, and can change or remove the moments, and with them the order and any gap."]}, "run_times": {"this_property": ["r²SCAN single point, 6 runs (38 atoms, spin-polarised): from 13 s (50 k-points) to 34 s (48 k-points) on 16 vCPUs (AMD EPYC), summing to 2.3 min.", "UppASD, classical Heisenberg Monte Carlo temperature scan with the model's ground state (2 spins and 14 couplings per cell, supercells of some thousands of spins): 45 s on 16 vCPUs (AMD EPYC).", "Together these used 48 vCPU-minutes."]}}